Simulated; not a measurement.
{"formula": "SbH4PO4F6", "space_group": "C2/c", "property": "spin–orbit splittings at the band edges", "method": {"name": "r²SCAN with spin–orbit coupling", "program": "dft", "known_error": "In our tests on 11 semiconductors with no atom heavier than tellurium, r²SCAN's split-off energies were typically 5% under the measured ones (in Carrier and Wei, arXiv:cond-mat/0403409), while its gaps are usually too narrow, and its spin splittings have had only one test against measurement (Sakano et al., arXiv:1205.3005)."}, "notes": ["The bands, and so the gap, were made self-consistent with spin–orbit coupling, with no atom moved.", "The crystal has an inversion, which with time reversal keeps every level twofold, so no band's spins are split.", "Coordinates of k are in the reciprocal axes of the conventional cell.", "The remaining notes are on the crystal's structure and ground state.", "In a crystal of molecules, the gap in r²SCAN+rVV10 was typically 35 to 45% narrower than by G₀W₀ in our tests."], "values": {"r²SCAN_gap_without_the_coupling_eV": 5.3, "r²SCAN_gap_with_the_coupling_eV": 5.31, "valence_top_at": "zone-boundary point k = (0, 1, 0)", "conduction_bottom_at": "Γ", "valence_spin_splitting_meV": 0, "valence_spin_splitting_coefficient_α_eV_Å": 0, "conduction_spin_splitting_meV": 0, "conduction_spin_splitting_coefficient_α_eV_Å": 0}, "structure": {"cell": {"a": 6.625, "b": 7.617, "c": 14.058, "beta": 95.48}, "sites": [["Sb", "4a", 0, 0, 0], ["H", "8f", 0.0454, 0.4519, 0.1059], ["H", "8f", 0.1995, 0.2085, 0.6925], ["P", "4e", 0, 0.3719, 0.25], ["O", "8f", 0.0144, 0.4981, 0.6667], ["O", "8f", 0.1807, 0.2454, 0.2687], ["F", "8f", 0.0162, 0.1096, 0.6225], ["F", "8f", 0.0873, 0.2127, 0.0592], ["F", "8f", 0.2271, 0.4398, 0.5128]], "relaxed_in": "r²SCAN+rVV10", "starting_structure": "a calculated one from the Materials Project"}, "ground_state": {"method": "r²SCAN+rVV10", "program": "dft", "energy_above_hull_meV_per_atom": 0, "magnetic_order": "none"}, "notes_on_the_results": {"notes": ["Without the coupling, neither edge is a threefold level that lies clear of the other bands, so no split-off energy is given."]}, "run_times": {"this_property": ["r²SCAN single point (32 atoms, 32 k-points): 20 s on 4 vCPUs (Intel Xeon).", "r²SCAN single point (32 atoms, 120 k-points): 14 s on 16 vCPUs (AMD EPYC).", "r²SCAN single point with band energies, 2 runs (32 atoms, 32 k-points): 10 s (bands at 78 k-points) and 11 s (bands at 20 k-points) on 16 vCPUs.", "r²SCAN+SOC single point with band energies (32 atoms, 32 k-points, with a search for the band edges over many further k-points): 19 s on 16 vCPUs (Intel Xeon).", "Together these used 16 vCPU-minutes."]}}